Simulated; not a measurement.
{"material": "P-6m2 MoC(10-10) on P4/nmm ZrSiS(001)", "family": "joints between two conductors", "design": {"substrate": "ZrSiS", "film": "MoC", "fit": 1}, "method": "One abrupt interface between two stoichiometric slabs in vacuum, at 0 K, with the film strained to the substrate. Indices are on the axes of each space group's standard setting. Each crystal was relaxed beforehand in r²SCAN+rVV10 in VASP. The learned potential PET-MAD ranked its faces and endings, and with D3 chose the arrangement, and but for magnetic metals and some other magnets set the film's thinning and inner displacements and each slab's far face, which DFT holds as they are. r²SCAN+rVV10 in our DFT code (PAW, 480 eV, dipole correction) relaxed up to 6 Å on each side of the interface, and the same atoms of each slab alone, for up to three pairs of endings. The values are those of the pair with the highest work of separation less the cost of its two cuts, which is the potential's less what the bare slabs gain in DFT.", "check_against_measurements": {"summary": "The works were compared with published values for 30 pairs. The 6 pairs of solid elements, whose values rest on estimated surface energies, were 0.27 J/m² off (root mean square), but the 24 of a metal on a carbide, nitride or boride, mostly measured as liquid drops and then raised by 28% (the median by which the solid metals' calculated surface energies exceed their liquids' measured surface tensions), were 1.3 J/m² too high on average, and their differences hardly beat predicting none (1.15 against 1.26 J/m²). The work functions of 41 faces, nearly all of elements, were 0.31 eV off, and 0.11 eV too low on average. Works between other compounds, and the distance, are unchecked. About a fifth of the library was added after this comparison: most of its magnets, ordered alloys and semimetals, every crystal of over 24 atoms, and those with Pr, Nd or a noble gas.", "properties": {"work of separation": {"bar": "missed, with an error in a change of 1.18 J/m², against a bar of 0.45 and 1.44 for predicting no change", "least_change_taken_as_resolved": "1.45 J/m²"}, "contact potential": {"bar": "missed, with an error in a change of 0.41 eV, against a bar of 0.30 and 0.82 for predicting no change", "least_change_taken_as_resolved": "0.45 eV"}}}, "warnings": ["Nothing tests how far the two crystals would react in time, or whether this interface could be grown. Other faces, endings or oxygen contents can give very different values."], "caution": "Some of these results are doubtful; see the notes after them.", "substrate": {"formula": "ZrSiS", "space_group": "P4/nmm", "lattice_lengths_A": [3.544, 3.544, 8.116], "face": "(001)", "cells_in_the_ending": 1, "outer_planes_before_relaxing": "S, Zr at 0.9 Å", "on_the_relaxed_bare_face": "each element's outermost atom lies at a depth of 0.0 Å for S, 1.0 Å for Zr and 3.1 Å for Si", "bare_work_function_eV": 4.86}, "film": {"formula": "MoC", "space_group": "P-6m2", "lattice_lengths_A": [2.909, 2.909, 2.82], "face": "(10-10)", "cells_in_the_ending": 1, "outer_planes_before_relaxing": "C, Mo at 0.8 Å, C at 2.5 Å", "on_the_relaxed_bare_face": "each element's outermost atom lies at a depth of 0.0 Å for C and 0.6 Å for Mo", "note": "The lattice lengths are the unstrained crystal's, and the bare levels the strained film's.", "bare_work_function_eV": 5.57}, "fit": "8 cells of MoC(10-10) on 5 of ZrSiS(001), with [1-21-3] along [120], in 62.8 Å² and 140 atoms; the film is strained by −0.6% and −3.7% in the plane and +1.2% along its normal", "values": {"work_of_separation_J_per_m2": 0.75, "shortest_distance_across_A": 1.8, "contact_potential_eV": 0.71}, "standard_errors": {}, "definitions": {"work_of_separation_J_per_m2": "The energy to part the interface into two relaxed slabs, with the film still strained.", "shortest_distance_across_A": "The shortest distance between an atom of the substrate and one of the film.", "contact_potential_eV": "The film's work function less the substrate's, on the bare faces that join."}, "search": ["the learned potential PET-MAD, with D3's dispersion, relaxed 32 placings, and has a work of separation of 0.96 J/m² for this one", "ZrSiS ends, before relaxing and in one cell of its face, in S, Zr at 0.9 Å", "MoC ends, before relaxing and in one cell of its face, in C, Mo at 0.8 Å, C at 2.5 Å"], "other_endings": [], "bonding": "shortest distance across 1.80 Å (C–S, the film's atom first); contacts within 1.17 times their covalent radii and 0.7 Å of both atoms' shortest: C–S 6.4 per nm² at 1.80 Å, Mo–S 1.6 per nm² at 2.53 Å, C–Zr 6.4 per nm² at 2.64–2.66 Å, Mo–Zr 1.6 per nm² at 3.44 Å", "structure": {"cell_A": [[3.544, 7.088, 0.0], [-7.088, 3.544, 0.0], [0.0, 0.0, 40.32]], "symbols": "S Zr Si Si Zr S S Zr Si Si Zr S S Zr Si Si Zr S S Zr Si Si Zr S S Zr Si Si Zr S S Zr Si Si Zr S S Zr Si Si Zr S S Zr Si Si Zr S S Zr Si Si Zr S S Zr Si Si Zr S Mo C Mo C Mo C Mo C Mo C Mo C Mo C Mo C Mo C Mo C Mo C Mo C Mo C Mo C Mo C Mo C Mo C Mo C Mo C Mo C Mo C Mo C Mo C Mo C Mo C Mo C Mo C Mo C Mo C Mo C Mo C Mo C Mo C Mo C Mo C Mo C Mo C Mo C Mo C Mo C", "substrate_atoms": 60, "positions_from_the_learned_potential_A": [[-1.77, 3.55, 6.77], [-3.54, 5.32, 7.73], [-3.55, 3.54, 9.89], [-1.77, 5.32, 9.89], [-1.77, 3.54, 12.05], [-3.54, 5.32, 12.94], [-1.77, 3.54, 14.92], [-3.54, 5.32, 15.8], [-3.51, 3.54, 17.93], [-1.77, 5.3, 17.99], [-1.69, 3.51, 20.19], [-3.71, 5.23, 20.92], [-1.77, 7.09, 6.77], [-3.54, 8.86, 7.73], [-3.55, 7.09, 9.89], [-1.77, 8.86, 9.89], [-1.77, 7.09, 12.05], [-3.54, 8.86, 12.94], [-1.77, 7.09, 14.92], [-3.54, 8.86, 15.8], [-3.54, 7.09, 17.99], [-1.77, 8.83, 17.93], [-1.8, 7.0, 20.2], [-3.37, 8.94, 20.92], [-5.31, 3.55, 6.77], [0.0, 1.77, 7.73], [3.54, 7.09, 9.89], [-5.32, 5.32, 9.89], [-5.32, 3.54, 12.05], [0.0, 1.77, 12.94], [-5.32, 3.54, 14.92], [0.0, 1.77, 15.8], [3.51, 7.09, 17.93], [-5.32, 5.35, 17.93], [-5.31, 3.54, 19.92], [0.08, 1.6, 20.92], [1.77, 3.55, 6.77], [0.0, 5.32, 7.73], [-0.0, 3.54, 9.89], [1.77, 5.32, 9.89], [-5.32, 7.09, 12.05], [0.0, 5.32, 12.94], [-5.32, 7.09, 14.92], [0.0, 5.32, 15.8], [0.01, 3.54, 17.99], [1.77, 5.33, 17.99], [1.8, 3.63, 20.2], [0.0, 5.31, 20.89], [1.77, 7.09, 6.77], [-3.54, 1.77, 7.73], [-0.0, 7.09, 9.89], [-1.77, 1.77, 9.89], [1.77, 7.09, 12.05], [-3.54, 1.77, 12.94], [1.77, 7.09, 14.92], [-3.54, 1.77, 15.8], [-0.01, 7.09, 17.99], [-1.77, 1.77, 17.99], [1.68, 7.12, 20.2], [-3.62, 1.94, 20.92], [-3.55, 7.09, 33.55], [-4.44, 5.31, 32.79], [-4.88, 6.65, 31.08], [-5.76, 4.87, 30.22], [-3.55, 7.09, 28.53], [-4.43, 5.32, 27.67], [-4.88, 6.64, 25.99], [-5.76, 4.87, 25.13], [0.89, 2.7, 23.46], [-4.37, 5.29, 22.64], [-5.32, 3.54, 33.55], [-2.66, 8.86, 32.79], [-3.11, 10.19, 31.08], [-3.99, 8.42, 30.22], [-5.32, 3.55, 28.53], [-2.66, 8.86, 27.67], [-3.1, 10.19, 25.99], [-3.99, 8.42, 25.14], [2.62, 6.22, 23.46], [-2.72, 8.89, 22.64], [-2.66, 4.43, 33.55], [-3.55, 2.66, 32.79], [-3.99, 3.99, 31.08], [-1.33, 9.3, 30.22], [-2.66, 4.43, 28.53], [-3.55, 2.66, 27.67], [-3.99, 3.99, 25.99], [-1.34, 9.3, 25.13], [-5.32, 3.54, 23.44], [-3.56, 2.59, 22.64], [-0.01, 5.32, 33.55], [-0.89, 3.54, 32.79], [-1.33, 4.87, 31.08], [-2.22, 3.1, 30.22], [-0.0, 5.32, 28.53], [-0.89, 3.54, 27.67], [-1.33, 4.88, 25.98], [-2.23, 3.11, 25.15], [-2.63, 4.42, 23.46], [-0.94, 3.52, 22.7], [-0.89, 7.97, 33.55], [-1.78, 6.2, 32.79], [-2.22, 7.53, 31.08], [-3.11, 5.76, 30.22], [-0.89, 7.98, 28.53], [-1.77, 6.2, 27.67], [-2.21, 7.53, 25.99], [-3.1, 5.76, 25.14], [-3.55, 7.09, 23.48], [-1.8, 6.26, 22.69], [-1.78, 1.77, 33.55], [0.88, 7.09, 32.79], [0.44, 8.42, 31.08], [-0.45, 6.64, 30.22], [-1.78, 1.77, 28.53], [0.88, 7.09, 27.67], [0.44, 8.42, 25.99], [-0.44, 6.64, 25.12], [-0.9, 7.94, 23.46], [0.94, 7.11, 22.69], [0.88, 2.66, 33.55], [-0.01, 0.88, 32.79], [-0.45, 2.22, 31.08], [2.21, 7.53, 30.22], [0.88, 2.66, 28.53], [-0.0, 0.89, 27.67], [-0.44, 2.22, 25.99], [2.22, 7.52, 25.14], [-1.77, 1.77, 23.49], [0.02, 0.96, 22.64], [2.65, 6.2, 33.55], [1.77, 4.43, 32.79], [1.32, 5.76, 31.08], [0.44, 3.99, 30.22], [2.65, 6.2, 28.53], [1.77, 4.43, 27.67], [1.32, 5.76, 25.98], [0.44, 3.99, 25.12], [-0.0, 5.32, 23.4], [1.8, 4.37, 22.69]], "relaxed_positions_A": [[-1.77, 3.55, 6.77], [-3.54, 5.32, 7.73], [-3.55, 3.54, 9.89], [-1.77, 5.32, 9.89], [-1.77, 3.54, 12.05], [-3.54, 5.32, 12.94], [-1.77, 3.54, 14.92], [-3.54, 5.32, 15.8], [-3.53, 3.55, 17.95], [-1.78, 5.31, 17.99], [-1.71, 3.54, 20.21], [-3.71, 5.28, 20.99], [-1.77, 7.09, 6.77], [-3.54, 8.86, 7.73], [-3.55, 7.09, 9.89], [-1.77, 8.86, 9.89], [-1.77, 7.09, 12.05], [-3.54, 8.86, 12.94], [-1.77, 7.09, 14.92], [-3.54, 8.86, 15.8], [-3.54, 7.09, 18.01], [-1.76, 8.84, 17.95], [-1.78, 7.02, 20.21], [-3.38, 8.89, 20.99], [-5.31, 3.55, 6.77], [0.0, 1.77, 7.73], [3.54, 7.09, 9.89], [-5.32, 5.32, 9.89], [-5.32, 3.54, 12.05], [0.0, 1.77, 12.94], [-5.32, 3.54, 14.92], [0.0, 1.77, 15.8], [3.53, 7.08, 17.95], [-5.32, 5.33, 17.95], [-5.32, 3.54, 20.02], [0.03, 1.62, 20.99], [1.77, 3.55, 6.77], [0.0, 5.32, 7.73], [-0.0, 3.54, 9.89], [1.77, 5.32, 9.89], [-5.32, 7.09, 12.05], [0.0, 5.32, 12.94], [-5.32, 7.09, 14.92], [0.0, 5.32, 15.8], [0.01, 3.54, 18.0], [1.78, 5.32, 17.99], [1.78, 3.62, 20.21], [-0.0, 5.32, 20.91], [1.77, 7.09, 6.77], [-3.54, 1.77, 7.73], [-0.0, 7.09, 9.89], [-1.77, 1.77, 9.89], [1.77, 7.09, 12.05], [-3.54, 1.77, 12.94], [1.77, 7.09, 14.92], [-3.54, 1.77, 15.8], [-0.01, 7.09, 18.0], [-1.77, 1.77, 18.0], [1.71, 7.1, 20.21], [-3.58, 1.93, 20.99], [-3.55, 7.09, 33.59], [-4.43, 5.31, 32.83], [-4.88, 6.65, 31.12], [-5.76, 4.87, 30.26], [-3.55, 7.09, 28.57], [-4.43, 5.32, 27.71], [-4.88, 6.65, 26.03], [-5.75, 4.87, 25.16], [0.9, 2.69, 23.5], [-4.36, 5.28, 22.67], [-5.32, 3.54, 33.59], [-2.66, 8.86, 32.83], [-3.1, 10.19, 31.12], [-3.99, 8.42, 30.26], [-5.32, 3.55, 28.57], [-2.66, 8.86, 27.71], [-3.09, 10.19, 26.02], [-3.99, 8.42, 25.18], [2.63, 6.21, 23.5], [-2.73, 8.89, 22.67], [-2.66, 4.43, 33.59], [-3.55, 2.66, 32.83], [-3.99, 3.99, 31.12], [-1.33, 9.3, 30.26], [-2.66, 4.43, 28.57], [-3.54, 2.66, 27.71], [-3.99, 3.99, 26.02], [-1.33, 9.3, 25.16], [-5.32, 3.54, 23.46], [-3.57, 2.59, 22.67], [-0.0, 5.32, 33.59], [-0.89, 3.54, 32.83], [-1.33, 4.87, 31.12], [-2.22, 3.1, 30.26], [-0.0, 5.32, 28.57], [-0.89, 3.54, 27.71], [-1.33, 4.87, 26.02], [-2.22, 3.11, 25.18], [-2.63, 4.42, 23.5], [-0.95, 3.52, 22.76], [-0.89, 7.97, 33.59], [-1.77, 6.2, 32.83], [-2.22, 7.53, 31.12], [-3.1, 5.76, 30.26], [-0.89, 7.98, 28.57], [-1.77, 6.2, 27.71], [-2.21, 7.53, 26.03], [-3.1, 5.76, 25.18], [-3.54, 7.09, 23.54], [-1.8, 6.27, 22.75], [-1.78, 1.77, 33.59], [0.88, 7.09, 32.83], [0.44, 8.42, 31.12], [-0.45, 6.64, 30.26], [-1.77, 1.77, 28.57], [0.89, 7.09, 27.71], [0.44, 8.42, 26.03], [-0.44, 6.64, 25.16], [-0.9, 7.94, 23.5], [0.95, 7.11, 22.76], [0.88, 2.66, 33.59], [-0.0, 0.88, 32.83], [-0.45, 2.22, 31.12], [2.21, 7.53, 30.26], [0.88, 2.66, 28.57], [0.0, 0.89, 27.71], [-0.44, 2.22, 26.03], [2.22, 7.53, 25.18], [-1.77, 1.77, 23.53], [0.02, 0.96, 22.67], [2.65, 6.2, 33.59], [1.77, 4.43, 32.83], [1.33, 5.76, 31.12], [0.44, 3.99, 30.26], [2.66, 6.2, 28.57], [1.77, 4.43, 27.71], [1.33, 5.76, 26.02], [0.44, 3.99, 25.16], [-0.0, 5.32, 23.44], [1.8, 4.36, 22.75]], "largest_force_eV_per_A": 0.048}, "notes_on_the_results": {"warnings": ["ZrSiS has few states at its Fermi level, which its faces, strain or doping can therefore move, and it's calculated without spin–orbit coupling."]}, "run_times": ["structure search with the learned potential PET-MAD and D3 (140 atoms): 212 s on 16 vCPUs (AMD EPYC).", "r²SCAN+rVV10 relaxation of a slab in our DFT code, 3 runs (60 to 140 atoms): 34 to 161 s each on 16 vCPUs (AMD EPYC, Intel Xeon).", "r²SCAN+rVV10 single point of a slab in our DFT code (140 atoms): 473 s on 60 vCPUs (Intel Xeon).", "r²SCAN+rVV10 single point of a slab in our DFT code, 2 runs (60 to 80 atoms): 179 to 246 s each on 16 vCPUs (Intel Xeon)."]}